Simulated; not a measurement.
{"formula": "RbZn4(BO3)3", "space_group": "P2/c", "property": "point defect", "of": {"defect": "Dy on Zn's site", "site": ["Zn", "4g", 0.209, 0.3348, 0.5609]}, "method": {"name": "r²SCAN supercell at one k-point, searched from several starting structures in PBEsol, corrected for its size, and set against HSE06's band edges, with the 4f electrons of Dy held in the core, as many as Dy³⁺ has", "program": "VASP 6.6.1, with our DFT code for the band edges and the permittivity, and pydefect 0.10.1 for the correction", "known_error": "This sort of defect wasn't checked systematically, but donors' levels deeper than 0.1 eV were 0.4 eV from measured ones on average, and anion vacancies' 0.6 eV; any level at which the 4f shell of Dy gains or loses an electron is missing, and so is any charge that needs one; formation energies were 0.5 eV off for Schottky and Frenkel pairs, nearly all in halides, and a like calculation of neutral oxygen vacancies was 0.8 eV off."}, "notes": ["The 4f electrons of Dy are held in the core, so any band edge, level or trapping that they would bring is left out.", "This Dy has its usual valence at a charge of +1, so at −1 the last electrons may be trapped on the host's atoms beside it. Only the nearest neighbours are listed, so longer bonds may be left out. HSE06 often makes so wide a gap too narrow, by a few tenths of an eV or, in the widest, by over 2 eV, so levels may lie further from one edge or both than is given, and one just inside the true gap may be missed. The edges' error also passes into the formation energies of charged states, and of those with a shallow or localised carrier.", "The remaining notes are on the crystal's structure and ground state.", "The gap in r²SCAN is typically 20 to 30% too narrow, by our tests."], "caution": "Some of these results are doubtful; see the notes after them.", "structure": {"cell": {"a": 6.854, "b": 5, "c": 12.696, "beta": 92.46}, "sites": [["Rb", "2e", 0, 0.2289, 0.25], ["Zn", "4g", 0.209, 0.3348, 0.5609], ["Zn", "4g", 0.487, 0.1494, 0.1246], ["B", "2f", 0.5, 0.6538, 0.25], ["B", "4g", 0.1897, 0.1531, 0.9535], ["O", "2f", 0.5, 0.3773, 0.25], ["O", "4g", 0.0436, 0.2525, 0.8914], ["O", "4g", 0.2628, 0.1057, 0.4381], ["O", "4g", 0.2737, 0.2956, 0.0378], ["O", "4g", 0.4065, 0.2087, 0.669]], "relaxed_in": "r²SCAN", "starting_structure": "a measured one from the Crystallography Open Database"}, "values": {"host_band_gap_eV": 4.76, "stable_charges": null, "transition_levels": [{"charges": "+1/0", "above_valence_band_eV": null, "below_conduction_band_eV": null}], "formation_energy_with_fermi_level_at_valence_band_top_eV": {"+1": -1.43, "0": null}, "formation_energy_with_fermi_level_in_mid_gap_eV": 0.95, "growth_for_these_energies": {"favours_the_defect": "most", "chemical_potentials_from_elements_at_0_K_eV": {"Dy": -5.44, "Zn": 0.0}, "in_equilibrium_with": ["elemental Zn", "solid ZnO from the Materials Project", "solid Zn₄B₆O₁₃ from the Materials Project", "solid DyBO₃ (structure by analogy)"]}}, "ground_state": {"method": "r²SCAN", "program": "our DFT code", "energy_above_hull_meV_per_atom": 4, "magnetic_order": "none"}, "notes_on_the_results": {"notes": ["Charges from +1 to −1 were calculated, in a supercell of 68 atoms whose images lie 8.5 Å apart. There, at one mean-value k-point, away from Γ, VASP relaxed 13 defect structures with PBEsol, and then, with r²SCAN, the best at each charge that the defect held. A relaxation stops, often at its first step in the second functional, once it is predicted to gain under 4 meV more in the first or 8 meV in the second, and that gain is counted. One that runs out of steps may have up to 50 meV left. The size correction (after Kumagai and Oba) uses a static permittivity of 6.7 to 8.2 by axis. Of two sites it is on the one that is lowest at a charge of +1, by 0.30 eV in PBEsol. Its other charges were started only there, and on another site its levels may differ.", "Aligned by the mean electrostatic potential, HSE06's valence-band top lies 0.91 eV below r²SCAN's, and its conduction-band bottom 0.41 eV above r²SCAN's, whose gap is 3.44 eV with the supercell's settings. Unless it is said below, a deep level stays put while those edges move, so its depth changes by that edge's shift.", "The level (+1/0) isn't settled: at a charge of 0, the search for a trapped electron found only one that has at most a quarter of its orbital on any one atom, and whose depth this method can't give. Such a carrier can still be a small polaron that one atom shares with its neighbours. By r²SCAN or r²SCAN+rVV10, with the self-interaction taken out, most that we examined had over two thirds of their orbital on seven atoms. Whatever that state's energy, the charges +1 and −1 cross 4.23 eV above the valence-band top and 0.54 eV below the conduction-band bottom, so the donor level is at least that deep.", "At a charge of +1, it has 5 O at 2.10 to 2.49 Å, where Zn had 4 O at 1.90 to 1.99 Å. At a charge of −1, it has 6 O at 2.11 to 2.52 Å, where Zn had 4 O at 1.90 to 1.99 Å, and one Zn atom has moved 1.1 Å off its site.", "These energies put the crystal 4 meV per atom above its competing phases of other formulas, which is within the functional's error, so it is taken as level with them, which narrows the chemical potentials' range or fixes them.", "These further numbers aren't settled. A state at a charge of 0 isn't counted, since some of the charge is in a band. If it is counted, then by r²SCAN's own states, at +1, 0 and −1, (+1/0) lies 0.35 eV inside the conduction band. A carrier in a wide orbital is counted from its band edge there, and moves with it from r²SCAN to HSE06. The energy of an electron in a wide orbital depends on the cell. At its one k-point, the perfect crystal's lowest empty level lies 0.66 eV above the conduction-band bottom. At a charge of 0 the search for a trapped electron found one that is bound by 0.56 eV, but only 24% of it lies on its leading atom. The distortion that traps the electron costs 2.09 eV, so that its light would peak at 2.12 eV.", "Whether a charge more negative than 0 is stable isn't known, since that turns on an energy that this method can't give.", "These numbers aren't settled, and are only for information. The charges that came out stable are +1 and −1. With the Fermi level at the valence-band top, the formation energy came out at 3.22 eV or less at a charge of 0 and 7.03 eV at −1. A bound isn't a run's energy, but that of the next charge with a weakly bound carrier added. Counted from the valence-band top, the runs put the level (+1/−1) at 4.23 eV.", "O₂ is taken as no richer than at 1000 K and 1 bar, and all else is at 0 K. With the Fermi level less than 1.43 eV above the valence-band top its energy is below zero, so it would form until it had pushed the Fermi level back."]}, "run_times": {"this_property": ["Our DFT code, r²SCAN single point (34 atoms, 24 k-points): 45 s on 4 vCPUs (Intel Xeon).", "Our DFT code, HSE06 single point with band energies (34 atoms, 18 k-points, bands at 1 k-point): 2.6 min on 16 vCPUs (Intel Xeon).", "Our DFT code, r²SCAN single point with band energies (34 atoms, 50 k-points, bands at 4 k-points): 18 s on 16 vCPUs (Intel Xeon).", "Our DFT code, r²SCAN DFPT Γ-point phonons, permittivity and Born charges with their ground state (34 atoms, 24 k-points, further k-points of its own for the field's response): 3.3 min on 16 vCPUs (Intel Xeon).", "pydefect, finite-size charge corrections, 20 runs: 2 to 5 s each on 4 vCPUs, summing to 52 s.", "Its runs, timed or not, include those on the perfect crystal, and any on an element, but not those behind its hull of competing phases."]}}